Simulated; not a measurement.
{"formula": "Nd3MoO7", "space_group": "P2_12_12_1", "property": "effective masses", "method": {"name": "r²SCAN+U without spin–orbit coupling or phonons, as the bare bands' conductivity masses, averaged over each edge's carriers at 300 K", "program": "Our DFT code and BoltzTraP2 26.3.1"}, "notes": ["A carrier's mass is the harmonic mean over directions.", "The distance to the next band is the least at one k-point, among the states within 0.1 eV of the edge.", "Real 4f levels, which are left out, can lie within the gap, and then take the place of a band edge.", "The moments are held in their order, which a real crystal may have lost at 300 K. Another order, even of nearly the same energy, can halve or double a heavy mass.", "Values are capped at 50 mₑ. A heavier mass is only rough, and the interpolation's noise can make it far too light.", "These masses can depend strongly on the U, and with the same U two codes differed by a quarter in one of our tests. Real carriers in such a crystal may hop as small polarons, which are left out.", "Coordinates of k are in the reciprocal axes of the conventional cell.", "The remaining notes are on the crystal's structure and ground state.", "Nd is calculated as trivalent, with its 4f electrons held in the core, so their moment and levels are left out. Its PAW file is pslibrary's, regenerated with an added f projector that was set by agreement with VASP.", "The gap in r²SCAN+U may be too narrow, but a U on Mo or W can also open a gap in a crystal that is really a metal.", "r²SCAN+U can choose the wrong magnetic order, or give one to a crystal that really has none.", "A U can give moments to a compound with one d electron that really has none, as it does the metal SrVO₃, and VO₂, whose ions really pair."], "caution": "Some of these results are doubtful; see the notes after them.", "values": {"electron_mass_mₑ": 6.9, "electron_masses_by_direction_mₑ": {"along a": 2.5, "along b": 31, "along c": "over 50"}, "electron_density_of_states_mass_mₑ": 7.9, "effective_density_of_conduction_states_at_300_K_per_cm3": 5.6e+20, "conduction_bottom_at": "Γ", "distance_to_the_next_conduction_band_of_its_spin_eV": 0.0, "hole_mass_mₑ": 7.0, "hole_masses_by_direction_mₑ": {"along a": 2.8, "along b": 16, "along c": "over 50"}, "hole_density_of_states_mass_mₑ": 9.2, "effective_density_of_valence_states_at_300_K_per_cm3": 6.9e+20, "valence_top_at": "near k = (0.5, 0.33, 0.39)", "distance_to_the_next_valence_band_of_its_spin_eV": 0.0}, "structure": {"cell": {"a": 7.596, "b": 7.631, "c": 10.868}, "sites": [["Nd", "4a", 0.0047, 0.0414, 0.2838], ["Nd", "4a", 0.0037, 0.5559, 0.7703], ["Nd", "4a", 0.237, 0.2096, 0.0048], ["Mo", "4a", 0.2497, 0.2541, 0.4996], ["O", "4a", 0.001, 0.2876, 0.8676], ["O", "4a", 0.005, 0.6656, 0.9938], ["O", "4a", 0.0153, 0.7555, 0.3673], ["O", "4a", 0.196, 0.3752, 0.3572], ["O", "4a", 0.2157, 0.4392, 0.6229], ["O", "4a", 0.2135, 0.9273, 0.1226], ["O", "4a", 0.2106, 0.9604, 0.8778]], "relaxed_in": "r²SCAN+U (U = 2.7 eV on Mo)", "starting_structure": "a calculated one from the Materials Project"}, "ground_state": {"method": "r²SCAN+U", "program": "our DFT code", "energy_above_hull_meV_per_atom": 0, "magnetic_order_without_4f_moments": "antiferromagnetic"}, "notes_on_the_results": {"notes": ["Electrons, whose edge lies at Γ: 2.54 mₑ along a, 31.4 along b and 110 along c, with a harmonic mean of 6.89. Their density-of-states mass, with all bands and valleys, is 7.95 mₑ. At the edge's own wavevector, the next band of its spin lies 0.09 eV higher. Among the states within 0.1 eV of the edge, that vertical distance falls to zero.", "Holes, whose edge lies at a point near k = (0.5, 0.33, 0.39): 2.77 mₑ along a, 16.4 along b and 150 along c, with a harmonic mean of 6.99. Their density-of-states mass, with all bands and valleys, is 9.15 mₑ. At the edge's own wavevector, the next band of its spin lies 0.04 eV lower. Among the states within 0.1 eV of the edge, that vertical distance falls to zero."], "on_the_method": {"known_error": "We have no test on magnets or on bands as narrow as its electrons' and holes', whose masses depend strongly on the functional and the U, and whose real carriers often hop as small polarons."}}, "run_times": {"this_property": ["Our DFT code, r²SCAN+U single point with band energies, 8 runs (44 atoms, 72 k-points, spin-polarised): from 88 s (bands at 1 k-point) to 7.6 min (bands at 160 k-points) on 16 vCPUs (AMD EPYC), summing to 40 min.", "BoltzTraP2, band interpolation and Boltzmann transport (44 atoms, 12 bands, 234 irreducible k-points): 4 s on 4 vCPUs (AMD EPYC).", "Together these used 11 vCPU-hours."]}}